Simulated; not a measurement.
{"formula": "ZnO", "space_group": "Pm-3n", "property": "band gap under pressure", "method": {"name": "r²SCAN, from cells of slightly less and more volume with the shape and atoms relaxed, at 0 K", "program": "dft", "known_error": "In our tests of r²SCAN on nine mostly stiff crystals without moments, the gap's dE/d ln V was on average 1.0 eV from the measured one and its dE/dP 7 meV per GPa, though a soft crystal's error per GPa can be many times that."}, "notes": ["The remaining notes are on the crystal's structure and ground state.", "The gap of an oxide of Zn, Cd, In or tetravalent Sn in r²SCAN is often half the real one."], "caution": "Some of these results are doubtful; see the notes after them.", "values": {"gap_slope_with_pressure_meV_per_GPa": 2.7, "gap_slope_with_log_volume_eV": -0.33, "least_direct_gap_slope_with_log_volume_eV": -0.33, "hydrostatic_bulk_modulus_GPa": 120}, "measured": ["Measured on ZnO (wurtzite, P63mc): bulk modulus 144 GPa (single crystal, average computed from measured stiffnesses).", "Measured on ZnO (zincite, P63mc): bulk modulus 138.9 GPa (polycrystal, 298 K, isothermal, 99% dense, ultrasonic interferometry).", "Measured on ZnO (zincite, P63mc): bulk modulus 142.6 GPa (single crystal, 298 K, adiabatic, constant electric field).", "Measured on ZnO (P63mc): pressure slope of the gap 24.7 meV/GPa.", "Measured on ZnO (P63mc): pressure slope of the gap 23.5 meV/GPa."], "structure": {"cell": {"a": 5.58}, "sites": [["Zn", "6c", 0.25, 0, 0.5], ["O", "6d", 0.25, 0.5, 0]], "relaxed_in": "r²SCAN", "starting_structure": "a calculated one from the Open Quantum Materials Database"}, "ground_state": {"method": "r²SCAN", "program": "dft", "energy_above_hull_meV_per_atom": 102, "band_gap_eV": 1.38, "magnetic_order": "none"}, "notes_on_the_results": {"notes": ["With 2% less and more volume (steps of 0.02 in ln V), and the shape and atoms relaxed, the pressure changes by +2.51 and −2.30 GPa, which is a bulk modulus of 120 GPa.", "The r²SCAN gap changes by +6 meV when squeezed and by −8 meV when stretched, so dE/d ln V is −0.33 eV and dE/dP is 2.7 meV per GPa.", "The gap stays direct, so the least direct gap has nearly the same slope.", "A slope of under 1 eV in the volume is within the method's error, so even its sign is unsure.", "The remaining notes are on the crystal's structure and ground state.", "The crystal lies 102 meV per atom above another structure of this formula, a measured one (COD 2300450) in space group P6_3mc."]}, "run_times": {"this_property": ["r²SCAN relaxation in a fixed cell, 3 runs (12 atoms, 256 k-points, 1 step): 10 to 11 s each on 4 vCPUs (Intel Xeon), summing to 32 s.", "r²SCAN single point with band energies, 6 runs (12 atoms, 54 k-points): from 8 s (bands at 18 k-points) to 11 s (bands at 26 k-points) on 4 vCPUs (Intel Xeon), summing to 52 s.", "Together these used 5.6 vCPU-minutes."]}}